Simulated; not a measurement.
{"formula": "GaS", "space_group": "P6_3/mmc", "property": "the elastic constants, and the bulk, shear and Young's moduli", "method": {"name": "small strains, starting from the crystal as relaxed in vdW-DF-cx", "program": "VASP 6.6.1", "run_in": "vdW-DF-cx", "as_run": ["VASP strained the relaxed crystal, in vdW-DF-cx."], "by_quantity": ["bulk modulus: vdW-DF-cx, Hill's mean"], "in_general": "The cell is strained slightly along each independent direction, its atoms are relaxed, and the elastic constants are read from the stresses, in the ground state's own method and magnetic order. The moduli are Hill's means for a dense polycrystal at 0 K. They say how a perfect crystal gives at first, and nothing of when it yields or breaks. Our DFT code, VASP or ABINIT gives the forces and stresses, and our own scripts fit the constants to them. Outside our DFT code they also relax the atoms, and they correct VASP's stress for its cutoff."}, "notes": ["VASP strained the relaxed crystal, in vdW-DF-cx."], "caution": "Some of these results are doubtful; see the notes after them.", "values": {"bulk_modulus_in_GPa": 32, "shear_modulus_in_GPa": 22, "Young's_modulus_in_GPa": 53}, "structure": {"cell": {"a": 3.583, "c": 15.537}, "sites": [["Ga", "4f", "1/3", "2/3", 0.1714], ["S", "4f", "1/3", "2/3", 0.6008]], "relaxed_in": "vdW-DF-cx", "starting_structure": "a measured one from the Crystallography Open Database"}, "notes_on_the_results": {"notes": ["Elastic constants in GPa (atoms relaxed under strains of about 1%, x along a and y in the plane of a and b): C₁₁ = 112, C₁₂ = 28.5, C₁₃ = 9.0, C₃₃ = 32.0, C₄₄ = 10.1.", "A polycrystal, by Hill's mean: bulk modulus 32.3 GPa, shear modulus 21.6 GPa, Young's modulus 52.9 GPa, Poisson's ratio 0.23. The crystal is so anisotropic that the mean is only a rough guide, since Reuss's and Voigt's bounds put the bulk modulus between 25.7 and 38.8 GPa and the shear modulus between 16.7 and 26.4 GPa."]}, "run_times": {"this_calculation": ["The learned potential PET-OMat, finite-difference Hessian to precondition DFT's relaxation, 5 runs (8 atoms): 10 to 13 s each on 4 vCPUs (AMD EPYC), summing to 56 s.", "VASP, vdW-DF-cx relaxation in a fixed cell for the elastic constants, 5 runs (8 atoms, 128 k-points): from 57 s (2 steps) to 4.2 min (3 steps) on 16 vCPUs, summing to 11 min.", "Together these used 3.1 vCPU-hours."]}}